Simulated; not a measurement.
{"formula": "NbS2", "space_group": "P6_3/mmc", "property": "vacancy", "of": {"defect": "S vacancy", "charge": 0}, "method": {"name": "r²SCAN+rVV10 supercell, relaxed in a fixed cell", "program": "dft", "known_error": "In 25 pure metals the vacancy's energy was 0.3 eV from the measured one on average and up to 1.1 eV off, and five vacancies other than O's in compounds with a gap were 0.2 to 1.1 eV too low; no alloy or metallic compound was checked, and of magnetic compounds only two oxides, whose O vacancies were 0.3 and 0.9 eV too high."}, "notes": ["It is in an antiferromagnetic supercell of 72 atoms that repeats every 10.0 Å.", "In the compound the chemical potential of S is at most its element's, and wherever it is lower, the vacancy costs less by as much.", "Only the neutral defect was calculated, though in a crystal with a gap a charged one may cost less.", "The remaining notes are on the crystal's structure and ground state.", "r²SCAN+rVV10 can choose the wrong magnetic order, or give one to a crystal that really has none."], "caution": "The crystal's structure or ground state is in some doubt; see the notes after the results.", "values": {"formation_energy_with_its_atom_put_in_its_element_eV": 2.51, "the_same_with_no_atom_moved_eV": 3.25, "element_as": "orthorhombic S₈ (space group Fddd)", "change_of_net_moment_muB": null}, "structure": {"cell": {"a": 3.34, "c": 12.14}, "sites": [["Nb", "2b", 0, 0, 0.25], ["S", "4f", "1/3", "2/3", 0.1216]], "relaxed_in": "r²SCAN+rVV10", "starting_structure": "a calculated one from the Materials Project"}, "ground_state": {"method": "r²SCAN+rVV10", "program": "dft", "energy_above_hull_meV_per_atom": 0, "magnetic_order": "antiferromagnetic"}, "notes_on_the_results": {"notes": ["A magnetic order or a slight distortion makes its S atoms unlike, and this is the cheapest that was calculated.", "Relaxing moves the nearest atoms: 3 Nb by 0.23 Å outwards on average.", "It has a net moment of 0.27 μB. This cell's electrons don't divide between the spins in whole numbers, as a lone defect's would, so its moment is unsure. The crystal's gap in r²SCAN+rVV10 is 0.15 eV, and the vacancy leaves no level deep in it, and no free electrons or holes. Its filled levels lie in the valence band or near it, so any electrons that it frees lie that low, which doesn't rule out a deep donor.", "A learned potential (PET-OMat) gave DFT its first guesses, and found no other low minimum by pushing the atoms around this vacancy. From the undistorted crystal, DFT reached the same energy. Also relaxed: another S, 0.02 eV higher (its largest move is S's 0.57 Å and its highest filled level lies about 0.1 eV above the valence band).", "The remaining notes are on the crystal's structure and ground state.", "In its magnetic order, a distortion shifts atoms by up to 0.02 Å, which is averaged out in the structure that is given.", "Calculated moments can open a gap as narrow as this crystal's in one that is really a metal, as r²SCAN's do in TaSe₂, though a real gap may also be wider."]}, "run_times": {"this_property": ["The learned potential PET-OMat, relaxations of a supercell with a vacancy (71 atoms, 2 defect positions): 45 s on 16 vCPUs (AMD EPYC).", "r²SCAN+rVV10 relaxation in a fixed cell, 5 runs (8 k-points, spin-polarised): from 60 s (72 atoms, 5 steps) to 4.3 min (71 atoms, 15 steps) on 16 vCPUs (AMD EPYC), summing to 12 min.", "r²SCAN+rVV10 single point, 14 runs (spin-polarised): from 10 s (24 atoms, 24 k-points) to 4.4 min (71 atoms, 36 k-points) on 16 vCPUs, summing to 19 min.", "Together these used 8.5 vCPU-hours.", "Its runs, timed or not, include those on the perfect crystal, but not any shared ones behind its element's energy."]}}